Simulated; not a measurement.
{"formula": "BaAgSF", "space_group": "P4/nmm", "property": "Bader charges", "method": {"name": "r²SCAN, with Bader's analysis of the density", "program": "our DFT code", "known_error": "In our tests on over 100 crystals, our DFT code's and VASP's mean charges of an element differed by 0.01 e in the median, and by about 0.3 e at most, in perchlorates, where our DFT code's match a calculation with all the electrons."}, "notes": ["A Bader charge is not an oxidation state: in a salt it's usually smaller, and in an alloy it also counts how the atoms share the space.", "Our own script averages the atoms' charges, and gives any maximum of the density on a bond between two like atoms of a non-metal or metalloid to those atoms.", "The remaining notes are on the crystal's structure and ground state.", "r²SCAN puts Cu's and Ag's filled d levels too high, so such a compound's gap is typically 0.6 to 1.1 eV too narrow, and can close."], "structure": {"origin_choice": 2, "cell": {"a": 4.245, "c": 9.367}, "sites": [["Ag", "2a", 0.75, 0.25, 0], ["Ba", "2c", 0.25, 0.25, 0.3339], ["S", "2c", 0.25, 0.25, 0.8238], ["F", "2b", 0.75, 0.25, 0.5]], "relaxed_in": "r²SCAN", "starting_structure": "a calculated one from the Materials Project"}, "values": {"mean_charges_e": {"Ag": 0.31, "Ba": 1.6, "S": -1.06, "F": -0.85}, "mean_basin_volumes_Å3": {"Ag": 19.1, "Ba": 24.2, "S": 26.4, "F": 14.7}}, "ground_state": {"method": "r²SCAN", "program": "our DFT code", "energy_above_hull_meV_per_atom": 0, "magnetic_order": "none"}, "run_times": {"this_property": ["Our DFT code, r²SCAN single point with Bader charges (8 atoms, 216 k-points): 5 s on 4 vCPUs (AMD EPYC)."]}}